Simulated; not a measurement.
{"formula": "KAgFe2Cl8", "space_group": "P-3m1", "property": "effective masses", "method": {"name": "r²SCAN+U+rVV10 without spin–orbit coupling or phonons, as the bare bands' conductivity masses, averaged over each edge's carriers at 300 K", "program": "The DFT code and BoltzTraP2 26.3.1"}, "notes": ["A carrier's mass is the harmonic mean over directions.", "The distance to the next band is the least at one k-point, among the states within 0.1 eV of the edge.", "The masses are averaged over magnetic domains.", "The moments are held in their order, which a real crystal may have lost at 300 K. Another order, even of nearly the same energy, can halve or double a heavy mass.", "Values are capped at 50 mₑ. A heavier mass is only rough, and the interpolation's noise can make it far too light.", "These masses can depend strongly on the U, and with the same U two codes differed by a quarter in one of our tests. Real carriers in such a crystal may hop as small polarons, which are left out.", "The remaining notes are on the crystal's structure and ground state.", "In our tests on five chlorides and bromides, the gap in r²SCAN with a U was up to 1.5 eV too narrow.", "r²SCAN+U+rVV10 can choose the wrong magnetic order, or give one to a crystal that really has none."], "caution": "Some of these results are doubtful; see the notes after them.", "values": {"electron_mass_mₑ": 12, "electron_masses_by_direction_mₑ": {"in the ab plane": 8.2, "along c": "over 50"}, "electron_density_of_states_mass_mₑ": 9.9, "effective_density_of_conduction_states_at_300_K_per_cm3": 7.8e+20, "distance_to_the_next_conduction_band_of_its_spin_eV": 0.01, "hole_mass_mₑ": 5.9, "hole_masses_by_direction_mₑ": {"in the ab plane": 4.0, "along c": "over 50"}, "hole_density_of_states_mass_mₑ": 6.5, "effective_density_of_valence_states_at_300_K_per_cm3": 4.1e+20, "distance_to_the_next_valence_band_of_its_spin_eV": 0.11}, "structure": {"cell": {"a": 7.172, "c": 8.289}, "sites": [["K", "1a", 0, 0, 0], ["Ag", "1b", 0, 0, 0.5], ["Fe", "2d", "1/3", "2/3", 0.2005], ["Cl", "2d", "1/3", "2/3", 0.9375], ["Cl", "6i", 0.1654, 0.8346, 0.2913]], "relaxed_in": "r²SCAN+U+rVV10 (U = 2.5 eV on Fe)", "starting_structure": "a calculated one from the Alexandria database"}, "ground_state": {"method": "r²SCAN+U+rVV10", "program": "dft", "energy_above_hull_meV_per_atom": 62, "magnetic_order": "antiferromagnetic"}, "notes_on_the_results": {"notes": ["Electrons: 8.19 mₑ in the ab plane and 340 along c, with a harmonic mean of 12.1. Their density-of-states mass, with all bands and valleys, is 9.89 mₑ. At the edge's own wavevector, the next band of its spin lies 0.05 eV higher. Among the states within 0.1 eV of the edge, that vertical distance falls to about 0.01 eV.", "Holes: 4.00 mₑ in the ab plane and 110 along c, with a harmonic mean of 5.90. Their density-of-states mass, with all bands and valleys, is 6.47 mₑ. At the edge's own wavevector, the next band of its spin lies 0.25 eV lower. Among the states within 0.1 eV of the edge, that vertical distance falls to about 0.11 eV.", "HSE06 puts a band edge in another valley, so the masses may differ from these.", "The magnetic cell is twice as large as the crystal's primitive cell. That folds the bands, so the next band can be the same one, brought from another wavevector."], "on_the_method": {"known_error": "We have no test on magnets or on bands as narrow as its electrons' and holes', whose masses depend strongly on the functional and the U, and whose real carriers often hop as small polarons."}}, "run_times": {"this_property": ["r²SCAN+U+rVV10 single point with band energies, 7 runs (24 atoms, 72 k-points, spin-polarised): from 47 s (bands at 173 k-points) to 5.3 min (bands at 160 k-points) on 16 vCPUs, summing to 13 min.", "BoltzTraP2, band interpolation and Boltzmann transport (24 atoms, 28 bands, 222 irreducible k-points): 5 s on 4 vCPUs (AMD EPYC).", "Together these used 3.6 vCPU-hours."]}}